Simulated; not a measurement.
{"formula": "YCuS2", "space_group": "P-42_1m", "property": "spin–orbit splittings at the band edges", "method": {"name": "r²SCAN with spin–orbit coupling", "program": "dft", "known_error": "In our tests on 11 semiconductors with no atom heavier than tellurium, r²SCAN's split-off energies were typically 5% under the measured ones (in Carrier and Wei, arXiv:cond-mat/0403409), while its gaps are usually too narrow, and its spin splittings have had only one test against measurement (Sakano et al., arXiv:1205.3005)."}, "notes": ["The bands, and so the gap, were made self-consistent with spin–orbit coupling, with no atom moved.", "The remaining notes are on the crystal's structure and ground state.", "r²SCAN puts Cu's and Ag's filled d levels too high, so such a compound's gap is typically 0.6 to 1.1 eV too narrow, and can close."], "caution": "The crystal's structure or ground state is in some doubt; see the notes after the results.", "structure": {"cell": {"a": 6.247, "c": 4.205}, "sites": [["Y", "2c", 0, 0.5, 0.2781], ["Cu", "2a", 0, 0, 0], ["S", "4e", 0.1999, 0.6999, 0.7779]], "relaxed_in": "r²SCAN", "starting_structure": "a calculated one from the Alexandria database"}, "values": {"r²SCAN_gap_without_the_coupling_eV": 1.46, "r²SCAN_gap_with_the_coupling_eV": 1.45, "valence_top_at": "Γ", "conduction_bottom_at": "Γ", "valence_spin_splitting_meV": 0, "valence_spin_splitting_coefficient_α_eV_Å": "under 0.05", "conduction_spin_splitting_meV": 0, "conduction_spin_splitting_coefficient_α_eV_Å": "under 0.05"}, "ground_state": {"method": "r²SCAN", "program": "dft", "energy_above_hull_meV_per_atom": 46, "magnetic_order": "none"}, "notes_on_the_results": {"notes": ["Without the coupling, neither edge is a threefold level that lies clear of the other bands, so no split-off energy is given.", "Spins at the valence edge: the band's two branches lie within 1 meV of each other. Near Γ they have no splitting that is linear in k, or one with a coefficient under 0.05 eV Å. The fit gives about 0.007, which is too small to be resolved here.", "Spins at the conduction edge: the band's two branches lie within 1 meV of each other. Near Γ they have no splitting that is linear in k, or one with a coefficient under 0.05 eV Å. The fit gives about 0.005, which is too small to be resolved here.", "The remaining notes are on the crystal's structure and ground state.", "The crystal lies 46 meV per atom above another structure of this formula, one from the Materials Project in space group Pnma."]}, "run_times": {"this_property": ["r²SCAN+SOC single point with band energies (8 atoms, 54 k-points, with a search for the band edges over many further k-points): 20 s on 16 vCPUs (Intel Xeon)."]}}